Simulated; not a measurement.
{"formula": "Cu2ZnSiSe2S2", "space_group": "C2", "property": "refractive index and optical absorption", "method": {"name": "r²SCAN by independent particles, moved to HSE06's gap, without excitons, local fields, phonons or spin–orbit coupling", "program": "dft", "known_error": "In our tests on 54 crystals with direct gaps over 1.2 eV, it missed the refractive index measured below the gap by 3% on average, while Abbe numbers were about a quarter too high, and absorption near the edge was often only half the measured."}, "notes": ["The onsets share the error of HSE06's gap. In our tests on 80 compounds of Cu or Ag, HSE06 missed the measured gap by 0.35 eV on average, and was usually too narrow.", "The remaining notes are on the crystal's structure and ground state.", "r²SCAN puts Cu's and Ag's filled d levels too high, so such a compound's gap is typically 0.6 to 1.1 eV too narrow, and can close."], "caution": "Some of these results are doubtful; see the notes after them.", "values": {"refractive_index_at_long_wavelengths": 2.61, "electronic_permittivity": 6.81, "refractive_index_at_589_nm": 2.86, "refractive_index_at_589_nm_by_polarisation": {"at 23° from c": 2.82, "along b": 2.84, "at 49° from a": 2.91}, "birefringence_at_long_wavelengths": 0.084, "birefringence_at_589_nm": 0.088, "abbe_number": null, "onset_of_direct_absorption_at_1_per_μm_eV": 2.16, "onset_above_band_gap_eV": 0.1, "onset_of_direct_absorption_at_10_per_μm_eV": 3.12, "direct_absorption_at_589_nm_per_μm": 0.68, "efficiency_of_an_ideal_solar_cell_0.5_μm_thick_by_direct_absorption_percent": 18.1}, "structure": {"cell": {"a": 12.006, "b": 5.363, "c": 5.373, "beta": 116.04}, "sites": [["Cu", "4c", 0.2502, 0, 0.2811], ["Zn", "2a", 0, 0.4911, 0], ["Si", "2b", 0, 0.0148, 0.5], ["Se", "4c", 0.1277, 0.7682, 0.8631], ["S", "4c", 0.1204, 0.2381, 0.3859]], "relaxed_in": "r²SCAN", "starting_structure": "a calculated one from the Open Quantum Materials Database"}, "ground_state": {"method": "r²SCAN", "program": "dft", "energy_above_hull_meV_per_atom": 10, "magnetic_order": "none"}, "notes_on_the_results": {"notes": ["Every transition is moved up by 0.82 eV, which makes the least direct gap 2.06 eV, as in HSE06. That is also its band gap.", "The transition across r²SCAN's least direct gap, at Γ, is allowed: its Kane energy 2|p|²/m is 2.26 eV, as a mean over polarisations. That is summed over the 2 transitions within about 0.03 eV of the lowest.", "Some polarisation reaches 1 per μm at 2.10 eV, and at 2.45 eV all of them do, a spread of 0.35 eV. The first polarisation lies at 7° from c and the last at 12° from a, 83° apart.", "Up to 9 eV, the mean ε₂, smoothed, has peaks of 9.3 at 4.8 eV and 9.1 at 7.5 eV.", "Light of 589 nm lies above the direct gap, so the index there is the real part of a complex one, which we haven't tested and which can change fast with the wavelength. The mean index rises by 0.1792 from 656 to 486 nm, for an Abbe number of 10.4, which doesn't count, since the crystal absorbs at or near those wavelengths.", "Sunlight (AM1.5G) offers 13.2 mA/cm² above the band gap of 2.06 eV, of which a film 500 nm thick on a mirror, with no reflection at its front, absorbs 11.2. With only the radiative loss of a perfect absorber with that gap, a film's efficiency would be 18.1%."]}, "run_times": {"this_property": ["HSE06 single point with band energies (8 atoms, 5×5×5 k-mesh, bands at 2 k-points): 45 s on 16 vCPUs (Intel Xeon).", "r²SCAN single point with independent-particle optics, 2 runs (8 atoms, 120 k-points): 14 s (1 k-point for the optics, 12 empty bands) and 2.8 min (31 empty bands) on 4 vCPUs (AMD EPYC).", "Together these used 24 vCPU-minutes."]}}